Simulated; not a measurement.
{"formula": "Sc4In3Sn", "space_group": "Pmma", "property": "electric field gradients and quadrupole couplings", "method": {"name": "r²SCAN", "program": "dft", "known_error": "In our tests on 74 crystals, none a known magnet or with a U, 83 quadrupole couplings lay typically 10% from the measured ones, but small ones can be far off, and in four salts with nearly degenerate d orbitals Fe's Mössbauer splittings were mostly 1.6 to 3 times too large."}, "notes": ["The gradients are for atoms at rest. Vzz is the tensor's principal value of largest size. A coupling is the size of eQVzz/h, for the isotope's tabulated quadrupole moment Q (Stone, IAEA, INDC(NDS)-0833, 2021). A site's number counts its element's sites in the structure's order.", "Spin–orbit coupling is left out, which can move the gradients at and beside In and Sn. In our tests it moved some heavy elements' by next to nothing, and Bi's in Bi₂Se₃ by over half.", "The gradients are those of the magnetic state, whose order, uneven filling of the orbitals or slight distortion can give a site a gradient or an asymmetry that the structure's symmetry forbids. Where it makes a site's atoms differ, the largest is given. An NQR line leaves out the hyperfine field of that order, which would split it.", "The remaining notes are on the crystal's structure and ground state.", "r²SCAN can give a metal moments that are too large, or that the real one lacks, and can choose the wrong order."], "caution": "Some of these results are doubtful; see the notes after them.", "structure": {"cell": {"a": 10.299, "b": 6.459, "c": 5.378}, "sites": [["Sc", "4g", 0, 0.2502, 0], ["Sc", "4k", 0.25, 0.2505, 0.3507], ["In", "2c", 0, 0, 0.5], ["In", "2e", 0.25, 0, 0.8543], ["In", "2f", 0.25, 0.5, 0.8604], ["Sn", "2d", 0, 0.5, 0.5]], "relaxed_in": "r²SCAN", "starting_structure": "a calculated one from the Alexandria database"}, "values": {"sites": {"Sc1": {"Vzz_1e21_V_per_m2": 1.57, "asymmetry": 0.06, "isotope": "45Sc", "quadrupole_coupling_size_MHz": 8.34, "highest_NQR_line_MHz": 1.79}, "Sc2": {"Vzz_1e21_V_per_m2": -0.46, "asymmetry": 0.58, "isotope": "45Sc", "quadrupole_coupling_size_MHz": 2.42, "highest_NQR_line_MHz": 0.501}, "In1": {"Vzz_1e21_V_per_m2": -17.2, "asymmetry": 0.19, "Vzz_axis": "at 46° to its shortest bond (to Sc)", "isotope": "115In", "quadrupole_coupling_size_MHz": 321, "highest_NQR_line_MHz": 53.3}, "In2": {"Vzz_1e21_V_per_m2": 6.07, "asymmetry": 0.83, "Vzz_axis": "along b (towards a neighbouring In)", "isotope": "115In", "quadrupole_coupling_size_MHz": 113, "highest_NQR_line_MHz": 17.8}, "In3": {"Vzz_1e21_V_per_m2": -5.33, "asymmetry": 0.98, "isotope": "115In", "quadrupole_coupling_size_MHz": 99.4, "highest_NQR_line_MHz": 15.2}, "Sn": {"Vzz_1e21_V_per_m2": -17.3, "asymmetry": 0.5}}}, "ground_state": {"method": "r²SCAN", "program": "dft", "energy_above_hull_meV_per_atom": 62, "magnetic_order": "ferromagnetic", "kind_of_order_is_decided_in_this_method": false}, "notes_on_the_results": {"notes": ["By Löwdin's projections, In1's p orbital along the axis of Vzz holds 1.05 electrons, and the two across it 0.73 each on average; In2's p orbital along the axis of Vzz holds 0.77 electrons, and the two across it 0.88 each on average; In3's p orbital along the axis of Vzz holds 0.92 electrons, and the two across it 0.81 each on average. These counts move charge from anions to cations, so they compare only between sites with like neighbours, and to about 0.03 electron. In our tests such counts followed large changes of a gradient, but not always those of about 10%.", "At Sc1, Sc2 and Sn, a coarser mesh of k-points may change the gradient by up to a quarter, or by 0.04 × 10²¹ V/m² where it is small.", "Where the asymmetry is near 1, Vzz's sign and axis say little.", "The remaining notes are on the crystal's structure and ground state.", "The magnetic order is undecided, since the lowest states are too close to rank with confidence."]}, "run_times": {"this_property": ["r²SCAN single point with electric field gradients, 2 runs (16 atoms, spin-polarised): 77 s (252 k-points) and 2.5 min (540 k-points) on 16 vCPUs (Intel Xeon).", "r²SCAN single point (16 atoms, 256 k-points, spin-polarised): 94 s on 16 vCPUs (Intel Xeon).", "Together these used 85 vCPU-minutes."]}}